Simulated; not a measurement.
{"formula": "C21H14BrClN2", "space_group": "P-1", "property": "point defect", "of": {"defect": "Se on Cl's site"}, "method": {"name": "r²SCAN+rVV10 supercell at one k-point, searched from several starting structures in PBEsol, corrected for its size, and set against HSE06's band edges", "program": "VASP 6.6.1, with our DFT code for the band edges and the permittivity, and pydefect 0.10.1 for the correction", "known_error": "Twenty-four acceptors' levels were 0.26 eV from measured ones on average, and mostly too deep; formation energies were 0.5 eV off for Schottky and Frenkel pairs, nearly all in halides, and a like calculation of neutral oxygen vacancies was 0.8 eV off."}, "notes": ["Charges from +1 to −1 were calculated, in a supercell of 156 atoms whose images lie 10.3 Å apart. There, at one mean-value k-point, away from Γ, VASP relaxed ten defect structures with PBEsol, and then, with r²SCAN+rVV10, the best at each charge that the defect held. A relaxation stops, often at its first step in the second functional, once it is predicted to gain under 4 meV more in the first or 8 meV in the second, and that gain is counted. One that runs out of steps may have up to 50 meV left. The size correction (after Kumagai and Oba) uses a static permittivity of 2.6 to 4.2 by axis.", "The remaining notes are on the crystal's structure and ground state.", "In a crystal of molecules, the gap in r²SCAN+rVV10 was typically 35 to 45% narrower than by G₀W₀ in our tests."], "caution": "Some of these results are doubtful; see the notes after them.", "structure": {"cell": {"a": 5.809, "b": 8.802, "c": 16.182, "alpha": 85.43, "beta": 85.9, "gamma": 87.03}, "sites": [["C", "2i", 0.0049, 0.2645, 0.3325], ["C", "2i", 0.026, 0.6347, 0.2248], ["C", "2i", 0.0442, 0.0752, 0.851], ["C", "2i", 0.0648, 0.6368, 0.7327], ["C", "2i", 0.1664, 0.8447, 0.1353], ["C", "2i", 0.1757, 0.3395, 0.3689], ["C", "2i", 0.1865, 0.2877, 0.762], ["C", "2i", 0.19, 0.6022, 0.8778], ["C", "2i", 0.2029, 0.6991, 0.1734], ["C", "2i", 0.2205, 0.142, 0.8], ["C", "2i", 0.2253, 0.6608, 0.7952], ["C", "2i", 0.2276, 0.1691, 0.4968], ["C", "2i", 0.3092, 0.2844, 0.4392], ["C", "2i", 0.3352, 0.6365, 0.9375], ["C", "2i", 0.3536, 0.1161, 0.5635], ["C", "2i", 0.352, 0.7053, 0.4825], ["C", "2i", 0.413, 0.7529, 0.7735], ["C", "2i", 0.4392, 0.2132, 0.1676], ["C", "2i", 0.4362, 0.8213, 0.4272], ["C", "2i", 0.4813, 0.2709, 0.0858], ["C", "2i", 0.4795, 0.6538, 0.5493], ["H", "2i", 0.0509, 0.8496, 0.6519], ["H", "2i", 0.0446, 0.5322, 0.8965], ["H", "2i", 0.0719, 0.9614, 0.8807], ["H", "2i", 0.0626, 0.1214, 0.4896], ["H", "2i", 0.1906, 0.6555, 0.4728], ["H", "2i", 0.3028, 0.8957, 0.0947], ["H", "2i", 0.3031, 0.5937, 1.0017], ["H", "2i", 0.322, 0.3402, 0.7215], ["H", "2i", 0.2911, 0.0265, 0.6079], ["H", "2i", 0.2942, 0.1422, 0.1853], ["H", "2i", 0.3671, 0.636, 0.1644], ["H", "2i", 0.3851, 0.0808, 0.7896], ["H", "2i", 0.4154, 0.564, 0.5932], ["H", "2i", 0.4448, 0.7981, 0.7097], ["N", "2i", 0.0638, 0.4891, 0.2677], ["N", "2i", 0.2101, 0.4768, 0.3294], ["Br", "2i", 0.2896, 0.2184, 0.0029], ["Cl", "2i", 0.2735, 0.8916, 0.3454]], "relaxed_in": "r²SCAN+rVV10", "starting_structure": "a measured one from the Crystallography Open Database"}, "values": {"host_band_gap_eV": 4.02, "stable_charges": [1, 0, -1], "transition_levels": [{"charges": "+1/0", "above_valence_band_eV": 0.06, "below_conduction_band_eV": 3.96}, {"charges": "0/-1", "above_valence_band_eV": 2.27, "below_conduction_band_eV": 1.75}], "formation_energy_with_fermi_level_at_valence_band_top_eV": {"+1": 0.02, "0": 0.09, "-1": 2.35}, "formation_energy_with_fermi_level_in_mid_gap_eV": 0.09, "growth_for_these_energies": {"chemical_potentials_from_elements_at_0_K_eV": {"Se": 0.0, "Cl": -1.92}, "in_equilibrium_with": ["the phases into which the crystal would decompose, in its place", "elemental C", "N₂ gas at 1000 K and 1 bar", "elemental Se", "solid CH₄ from the Materials Project", "solid NH₄Cl from the Materials Project"]}, "unpaired_electrons": {"+1": 0, "0": 1, "-1": 0}, "capture_of_a_carrier": {"charge_before": -1, "captures": "hole", "zero_phonon_line_eV": 2.27, "relaxation_energy_eV": 0.13, "mean_phonon_energy_meV": 81, "huang_rhys_factor": null, "classical_barrier_to_nonradiative_capture_eV": 8.44, "emission_peak_if_radiative_eV": 2.13, "emission_width_at_300_K_eV": 0.26}}, "ground_state": {"method": "r²SCAN+rVV10", "program": "our DFT code", "energy_above_hull_meV_per_atom": 283, "magnetic_order": "none"}, "notes_on_the_results": {"notes": ["Aligned by the mean electrostatic potential, HSE06's valence-band top lies 0.35 eV below r²SCAN+rVV10's, and its conduction-band bottom 0.36 eV above r²SCAN+rVV10's, whose gap is 3.30 eV with the supercell's settings. Unless it is said below, a deep level stays put while those edges move, so its depth changes by that edge's shift.", "At a charge of −1, it has 1 C at 1.88 Å, where Cl had 1 C at 1.74 Å. At a charge of 0, with one unpaired electron and 47% of the atoms' spin on one Se, it has 1 C at 1.86 Å, where Cl had 1 C at 1.74 Å. At a charge of +1, it has 1 C at 1.88 Å, where Cl had 1 C at 1.74 Å, and 2 H atoms have moved 1.0 to 1.2 Å towards the defect's site.", "By these energies the crystal can't form from Br₂, Cl₂, H₂ and N₂ at 1000 K and 1 bar (−1.08 eV for Br, −1.20 eV for Cl, −0.71 eV for H and −1.03 eV for N), so, of the growths that its competing phases allow, the one that needs the least of those gases is taken, whether or not it is the best. These energies put the crystal 283 meV per atom above its competing phases of other formulas, so it is taken as level with them, which narrows the chemical potentials' range or fixes them.", "At a charge of −1 the defect can capture a hole from the valence-band top, which frees 2.27 eV. The atoms then move, by 3.3 amu^½ Å in mass-weighted distance, and give 0.13 eV to phonons, so the emission peaks at 2.13 eV. Of that relaxation, 0.02 eV is the correction for the cell's size, mostly for the ions' polarisation beyond it. The motion and its forces are only those within the cell. By the forces that set off that motion, the phonons' mean energy is 81 meV, and so the Huang–Rhys factor is 1.7. That makes the band 0.25 eV wide at half its height in the cold, and 0.26 eV at 300 K. The two states' parabolas cross 8.4 eV up, which is the classical barrier to capture without light. Any error in HSE06's gap passes into these energies. Stiff modes rule the phonons' mean energy, and far softer ones the atoms' motion, so that Huang–Rhys factor can't be trusted. In our tests in GaN, this method's emission peaks were 0.15 to 0.9 eV too low.", "With the Fermi level less than 1.67 eV below the conduction-band bottom its energy is below zero, so it would form until it had pushed the Fermi level back. No growth is in equilibrium with so unstable a crystal. Its own atoms' chemical potentials are on average 0.28 eV higher than those that are used, and one element's may be many times that, which would shift the formation energies, but not the levels.", "The level (+1/0) lies inside r²SCAN's own valence band, and would leave the gap if it moved with that edge to HSE06's. The level (+1/0) lies so near the valence-band top that the charge +1 may not be stable. Only the nearest neighbours are listed, so longer bonds may be left out. HSE06 often makes so wide a gap too narrow, by a few tenths of an eV or, in the widest, by over 2 eV, so levels may lie further from one edge or both than is given, and one just inside the true gap may be missed. The edges' error also passes into the formation energies of charged states, and of those with a shallow or localised carrier.", "The remaining notes are on the crystal's structure and ground state.", "Its volume ends 7% smaller than in the measured structure from which it began. The calculation leaves out thermal and zero-point expansion."]}, "run_times": {"this_property": ["Our DFT code, r²SCAN single point, 2 runs (78 atoms): 12 s (12 k-points) and 40 s (56 k-points) on 16 vCPUs (Intel Xeon).", "Our DFT code, r²SCAN single point with band energies, 4 runs (78 atoms): from 16 s (24 k-points, bands at 4 k-points) to 74 s (12 k-points, bands at 59 k-points) on 16 vCPUs (Intel Xeon), summing to 2.6 min.", "Our DFT code, HSE06 single point with band energies (78 atoms, 8 k-points, bands at 4 k-points): 5.5 min on 32 vCPUs (Intel Xeon).", "Our DFT code, r²SCAN DFPT Γ-point phonons, permittivity and Born charges with their ground state (78 atoms, 12 k-points, further k-points of its own for the field's response): 4.8 min on 16 vCPUs (Intel Xeon).", "pydefect, finite-size charge corrections, 11 runs: 2 to 5 s each on 4 vCPUs, summing to 33 s.", "Its runs, timed or not, include those on the perfect crystal, and any on an element, but not those behind its hull of competing phases."]}}